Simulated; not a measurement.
{"formula": "ZrMoZn4", "space_group": "F-43m", "property": "plasma frequency and Fermi velocity", "method": {"name": "r²SCAN", "program": "The DFT code and BoltzTraP2 26.3.1", "known_error": "In our tests on 28 metals, its plasma frequencies missed the measured ones by 13% in the median and were mostly too high, most of all in the magnets Fe and FeSn, at 1.7 and 2.6 times the measured."}, "notes": ["BoltzTraP2 interpolated the bands from 84 irreducible k-points. The sums over the Fermi surface are at 300 K, without spin–orbit coupling. The plasma frequency is Drude's, unscreened. All electrons are taken to have one mean free path λ, which isn't calculated. Correlations that make electrons heavier are left out."], "structure": {"cell": {"a": 7.103}, "sites": [["Zr", "4a", 0, 0, 0], ["Mo", "4c", 0.25, 0.25, 0.25], ["Zn", "16e", 0.6242, 0.6242, 0.6242]], "relaxed_in": "r²SCAN", "starting_structure": "a calculated one from the Alexandria database"}, "values": {"plasma_frequency_eV": 2.38, "rms_fermi_velocity_1e5_m_per_s": 2.95, "resistivity_times_mean_free_path_1e-16_ohm_m2": 27.6}, "ground_state": {"method": "r²SCAN", "program": "dft", "energy_above_hull_meV_per_atom": 6, "magnetic_order": "none"}, "notes_on_the_results": {"notes": ["On their own k-mesh, these sums have 0.37 states per eV and atom at the Fermi level."]}, "run_times": {"this_property": ["r²SCAN single point with band energies, 3 runs (6 atoms, 8×8×8 k-mesh): from 8 s (bands at 35 k-points) to 28 s (bands at 320 k-points) on 4 vCPUs (AMD EPYC), summing to 45 s.", "BoltzTraP2, band interpolation and Boltzmann transport, 2 runs (6 atoms, 4 bands): 4 s (35 irreducible k-points) and 4 s (84 irreducible k-points) on 4 vCPUs (AMD EPYC).", "Together these used 3.5 vCPU-minutes."]}}